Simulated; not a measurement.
{"formula": "Li3AgNp2S6", "space_group": "C2/m", "property": "refractive index and optical absorption", "method": {"name": "r²SCAN by independent particles, moved to HSE06's gap, without excitons, local fields, phonons or spin–orbit coupling", "program": "dft", "known_error": "We have no test on magnets, and in our tests on 54 other crystals with direct gaps over 1.2 eV, it missed the refractive index measured below the gap by 3% on average."}, "notes": ["Spin–orbit coupling, which is left out, splits a partly filled f shell, and may change the gap and this spectrum markedly.", "The onsets share the error of HSE06's gap. We have no test on such magnets, and in our tests on four magnetic dioxides of actinides HSE06 missed the measured gap by 0.3 eV on average.", "The remaining notes are on the crystal's structure and ground state.", "A partly filled 5f shell has several states in r²SCAN, and a calculation can end in one that is up to 0.1 eV per atom above the lowest, with another gap and another ranking of the magnetic orders.", "The ground state's moments on neptunium are the spins alone, without the orbital moments that spin–orbit coupling brings. The real moments on neptunium, and their order, may be quite different, or they may vanish.", "r²SCAN puts the filled 5f levels of neptunium too high and the empty ones too low, so the real gap may be much wider than r²SCAN's.", "r²SCAN can choose the wrong magnetic order, or give one to a crystal that really has none."], "caution": "Some of these results are doubtful; see the notes after them.", "values": {"refractive_index_at_long_wavelengths": 2.69, "electronic_permittivity": 7.23, "refractive_index_at_589_nm": 2.67, "refractive_index_at_589_nm_by_polarisation": {"at 29° from c": 2.63, "along b": 2.66, "at 14° from a": 2.76}, "birefringence_at_long_wavelengths": 0.353, "birefringence_at_589_nm": 0.122, "abbe_number": null, "onset_of_direct_absorption_at_1_per_μm_eV": 1.45, "onset_above_band_gap_eV": 0.1, "onset_of_direct_absorption_at_10_per_μm_eV": 1.73, "direct_absorption_at_589_nm_per_μm": 13, "efficiency_of_an_ideal_solar_cell_0.5_μm_thick_by_direct_absorption_percent": 30.1}, "structure": {"cell": {"a": 16.467, "b": 3.951, "c": 7.65, "beta": 104.39}, "sites": [["Li", "2a", 0, 0, 0], ["Li", "4i", 0.3395, 0, 0.6713], ["Ag", "2c", 0, 0, 0.5], ["Np", "4i", 0.3437, 0, 0.1901], ["S", "4i", 0.1693, 0, 0.0697], ["S", "4i", 0.1723, 0, 0.5817], ["S", "4i", 0.4969, 0, 0.7571]], "relaxed_in": "r²SCAN", "starting_structure": "a calculated one from the Alexandria database"}, "ground_state": {"method": "r²SCAN", "program": "dft", "energy_above_hull_meV_per_atom": 26, "magnetic_order": "antiferromagnetic"}, "notes_on_the_results": {"notes": ["Every transition is moved up by 0.86 eV, which makes the least direct gap 1.40 eV, as in HSE06. The band gap in HSE06 is 1.35 eV, and without phonons nothing is absorbed between the two.", "The transition across r²SCAN's least direct gap is forbidden or nearly so: its Kane energy 2|p|²/m is under 0.01 eV. No transition at that point up to 3.0 eV higher has a mean Kane energy of 1 eV.", "Some polarisation reaches 1 per μm at 1.43 eV, and at 1.62 eV all of them do, a spread of 0.19 eV. The first polarisation lies along b and the last at 21° from a, 90° apart.", "Up to 8 eV, the mean ε₂, smoothed by 0.1 eV, has peaks of 4.2 at 1.8 eV and 5.8 at 6.0 eV.", "Light of 589 nm lies above the direct gap, so the index there is the real part of a complex one, which we haven't tested and which can change fast with the wavelength. The mean index doesn't rise from 656 nm to 486, where it is 2.79 and 2.63, so it has no Abbe number.", "Sunlight (AM1.5G) offers 34.8 mA/cm² above the band gap of 1.35 eV, of which a film 500 nm thick on a mirror, with no reflection at its front, absorbs 31.2 by direct transitions. With only the radiative loss of a perfect absorber with that gap, a film's efficiency would be 30.1%. That is as uncertain as the absorption near the edge.", "The shift exceeds the gap that it corrects, so the strength of the absorption near the edge is uncertain. Where that absorption is strong, the index is uncertain too, even at long wavelengths. In a magnet one shift for all transitions is crude, and those within an ion's own shell, which colour many such crystals, are missing. With Np, spin–orbit coupling could lower the edge by anything from almost nothing to about 1.2 eV, and no value from this spectrum is corrected for that. If p, d or f levels of Np form a band edge, spin–orbit coupling mixes them, which can brighten a weak or forbidden transition, though not one that parity forbids, and can shrink the spread between polarisations. r²SCAN misplaces the f levels of Np, so the transitions from or to them are unreliable."]}, "run_times": {"this_property": ["HSE06 single point with band energies, 2 runs (24 atoms, 18 k-points, bands at 8 k-points, spin-polarised): 12 to 19 min each on 16 vCPUs.", "PBEsol+U single point, with its SCF unconverged (24 atoms, 6 k-points, spin-polarised): 80 s on 4 vCPUs (Intel Xeon).", "PBEsol+U single point, 2 runs (24 atoms, 6 k-points, spin-polarised): 16 to 78 s each on 4 vCPUs (Intel Xeon).", "PBEsol+U search for the lowest filling of the orbitals (24 atoms, 6 k-points, spin-polarised, light settings): 4.3 min on 4 vCPUs (Intel Xeon).", "r²SCAN single point with independent-particle optics (24 atoms, 144 k-points, 141 empty bands, k·p interpolation between the k-points, spin-polarised): 30 min on 32 vCPUs (AMD EPYC).", "r²SCAN single point with independent-particle optics (24 atoms, 144 k-points, 1 k-point for the optics, 82 empty bands, spin-polarised): 4.7 min on 16 vCPUs (AMD EPYC).", "Together these used 26 vCPU-hours."]}}